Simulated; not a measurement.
{"formula": "Ca2Pt4AgSb3", "space_group": "P-4m2", "property": "orbital make-up of the electronic states", "method": {"name": "r²SCAN, with Löwdin's projections of the states", "program": "our DFT code", "known_error": "In our tests on 61 crystals, our DFT code and VASP agreed within 0.05 eV on a centre and 1 point on a share nine times in ten, but another choice of orbitals often changes a share by 10 to 60% of itself, and typically moves a centre by 0.1 eV, or by 0.3 for an early metal's d and 0.7 for a metal's p."}, "notes": ["Our DFT code projects the states on free atoms' orbitals, made orthogonal by Löwdin's method, and our own script averages over energy, so counts and shares are approximate.", "A shell's centre is the mean energy of the middle 80% of its filled states, over all its element's atoms, and its marks are the means around their 10% and 90% points. Its count includes its share of the bonds, so a formally empty shell has one too.", "Energies are from the Fermi level, and states are counted down to −12 eV, or −17 for Sb 5s and Sb 5p. A shell may have gaps between its marks, so its centre is a mean and needn't be a level. Weight in a distant band can pull a mark far out, and the centre too.", "Densities of states are of both spins, and are converged to about 5%, except beside narrow peaks and in dips. Those at the Fermi level are averaged over about 0.1 eV, so beside a steep edge they take in its tail.", "The rest of the states lies in shells that aren't named, such as most elements' outer s, or in no orbital, as between the atoms. Most metals' empty p shells aren't projected on, so their neighbours' counts and shares take in part of that weight.", "The empty d shell of Ca is projected on for the shares, and not for the counts.", "The d shell of Ca is wide enough to take in part of the neighbours' states, so its weight at the Fermi level can be too high.", "These states are calculated without spin–orbit coupling, which would split Pt 5d and Sb 5p."], "values": {"filled_shells": {"Pt 5d": {"electrons_per_atom": 9.2, "centre_eV": -3.49, "lower_mark_eV": -5.4, "upper_mark_eV": -1.6}, "Ag 4d": {"electrons_per_atom": 9.9, "centre_eV": -4.73, "lower_mark_eV": -5.7, "upper_mark_eV": -2.5}, "Sb 5s": {"electrons_per_atom": 1.7, "centre_eV": -10.3, "lower_mark_eV": -11.4, "upper_mark_eV": -3.8}, "Sb 5p": {"electrons_per_atom": 3.7, "centre_eV": -4.07, "lower_mark_eV": -6.4, "upper_mark_eV": -0.7}}, "states_at_the_fermi_level_per_eV_per_atom": 0.38, "mean_states_per_eV_per_atom_in_ranges_from_the_fermi_level": {"−1.5 to 0 eV": 0.49, "−0.3 to 0 eV": 0.39, "0 to 0.3 eV": 0.38, "0 to 1.5 eV": 0.34}, "shares_at_the_fermi_level_percent": {"Pt 5d": 33, "Sb 5p": 32, "Ca 3d": 14, "Sb 5s": 3, "Ag 4d": 1, "the rest": 16}, "states_at_the_fermi_level_per_eV_per_atom_of_its_element": {"Ca 3d": 0.27, "Pt 5d": 0.32, "Ag 4d": 0.054, "Sb 5s": 0.044, "Sb 5p": 0.41}}, "structure": {"cell": {"a": 4.531, "c": 10.687}, "sites": [["Ca", "2g", 0, 0.5, 0.2506], ["Pt", "1a", 0, 0, 0], ["Pt", "1b", 0.5, 0.5, 0], ["Pt", "2g", 0, 0.5, 0.6335], ["Ag", "1c", 0.5, 0.5, 0.5], ["Sb", "1d", 0, 0, 0.5], ["Sb", "2g", 0, 0.5, 0.8701]], "relaxed_in": "r²SCAN", "starting_structure": "a calculated one from the Alexandria database"}, "ground_state": {"method": "r²SCAN", "program": "our DFT code", "energy_above_hull_meV_per_atom": 72, "magnetic_order": "none"}, "notes_on_the_results": {"notes": ["Within 1.5 eV of the Fermi level the density of states, per eV and atom and averaged over about 0.1 eV, is highest (0.64) at −0.85 eV. It stays above half of that from −1.63 to +1.03 eV, which reaches beyond those 1.5 eV. Within 1.5 eV of the Fermi level it is lowest (0.30) at +1.45 eV."]}, "run_times": {"this_property": ["Our DFT code, r²SCAN single point with density of states, 2 runs (10 atoms, 256 k-points, 1,350-point k-mesh for the density of states): 43 to 45 s each on 16 vCPUs (AMD EPYC).", "Of these, the runs added for the analysis of the shells (methods run: r²SCAN) used 12 vCPU-minutes.", "Of these, the runs added for the analysis of the Fermi level (methods run: r²SCAN) used 11 vCPU-minutes.", "A calculation may also rest on runs that weren't added for it."]}}